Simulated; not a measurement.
{"formula": "K3Sc3US8", "space_group": "R-3m", "property": "Bader charges", "method": {"name": "r²SCAN+rVV10, with Bader's analysis of the density", "program": "our DFT code", "known_error": "In our tests on over 100 crystals, our DFT code's and VASP's mean charges of an element differed by 0.01 e in the median, and by about 0.3 e at most, in perchlorates, where our DFT code's match a calculation with all the electrons."}, "notes": ["Sites are numbered by element in the order of the structure's list, and are given only where an element's atoms differ by 0.05 e or more.", "A Bader charge is not an oxidation state: in a salt it's usually smaller, and in an alloy it also counts how the atoms share the space.", "Our own script averages the atoms' charges, and gives any maximum of the density on a bond between two like atoms of a non-metal or metalloid to those atoms.", "The values leave out spin–orbit coupling.", "The remaining notes are on the crystal's structure and ground state.", "A partly filled 5f shell has several states in r²SCAN, and a calculation can end in one that is up to 0.1 eV per atom above the lowest, with another gap and another ranking of the magnetic orders.", "The ground state's moments on uranium are the spins alone, without the orbital moments that spin–orbit coupling brings. The real moments on uranium, and their order, may be quite different, or they may vanish.", "r²SCAN puts the filled 5f levels of uranium too high and the empty ones too low, so the real gap may be much wider than r²SCAN's.", "r²SCAN+rVV10 can choose the wrong magnetic order, or give one to a crystal that really has none."], "caution": "The crystal's structure or ground state is in some doubt; see the notes after the results.", "structure": {"cell": {"a": 7.664, "c": 21.927}, "sites": [["K", "9d", 0.5, 0, 0.5], ["Sc", "9e", 0.5, 0, 0], ["U", "3a", 0, 0, 0], ["S", "6c", 0, 0, 0.2693], ["S", "18h", 0.161, 0.839, 0.6014]], "relaxed_in": "r²SCAN+rVV10", "starting_structure": "a calculated one from the Alexandria database"}, "values": {"mean_charges_e": {"K": 0.81, "Sc": 1.89, "U": 2.1, "S": -1.27}, "charges_of_unlike_sites_e": {"S1": -1.35, "S2": -1.25}, "mean_basin_volumes_Å3": {"K": 21.0, "Sc": 10.3, "U": 19.1, "S": 31.8}}, "ground_state": {"method": "r²SCAN+rVV10", "program": "our DFT code", "energy_above_hull_meV_per_atom": 13, "magnetic_order": "antiferromagnetic"}, "notes_on_the_results": {"notes": ["The remaining notes are on the crystal's structure and ground state.", "A distortion to a lower symmetry strains the crystal by up to 0.3%, which is averaged out in the structure that is given."]}, "run_times": {"this_property": ["Our DFT code, r²SCAN+rVV10 single point with Bader charges (30 atoms, 75 k-points, spin-polarised): 26 min on 16 vCPUs (Intel Xeon)."]}}